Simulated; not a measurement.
{"formula": "Sr2PtGa", "space_group": "R3m", "property": "relaxed structure and formation energy", "method": {"name": "r²SCAN+rVV10", "program": "our DFT code", "known_error": "On layered crystals in our tests, it missed measured formation enthalpies by 0.08 eV per atom and volumes by 1.9% on average. Its competing phases and elements may have used one too. Put on one zero, their energies agreed within 0.13 meV per atom in nine of ten, but about one magnetic run in fifty ended in another state."}, "notes": ["A learned potential took the relaxation's first steps, and DFT finished it. No distortion of lower symmetry was looked for, except any that an order of spins or orbitals brings, so the crystal may be unstable against one.", "The values with spin–orbit coupling rest on a further run, with no atom moved. All the others leave it out. In our tests on six compounds, our DFT code and VASP differed by 0.01 eV per atom on average in the coupling's effect on the formation energy.", "The hull is built from a list of measured and predicted phases of these elements, in the same method. Most of those were relaxed by a learned potential and then loosely by DFT, which in a few left the potential's cell as it was.", "In our tests the cohesive energies of 22 transition metals missed by 0.4 eV per atom on average, and a compound carries its elements' errors in proportion.", "The states at the Fermi level are averaged over about 0.1 eV.", "A label such as Sr1 counts that element's sites, in the structure's order.", "Our list of phases has no other structure of this formula, so none was compared."], "values": {"formation_energy_eV_per_atom": -0.705, "energy_above_hull_meV_per_atom": 22, "cohesive_energy_eV_per_atom": 3.97, "band_gap_eV": 0.0, "states_at_fermi_level_per_eV_per_atom": 0.85, "unenhanced_sommerfeld_coefficient_mJ_per_K2_per_mol_of_atoms": 2.01, "density_g_per_cm3": 5.49, "volume_Å3_per_atom": 33.3, "magnetic_order": "none", "formation_energy_with_spin_orbit_eV_per_atom": -0.691, "band_gap_with_spin_orbit_eV": 0.0, "states_at_fermi_level_with_spin_orbit_per_eV_per_atom": 0.83, "dimensions_of_bonding": 2, "is_polar": true, "nearest_neighbours_Å": {"Pt–Ga": 2.53, "Sr–Ga": 3.24, "Sr–Pt": 3.24}, "neighbours": {"Sr1": "3 Pt at 3.24 Å and 3 Ga at 3.24 Å", "Sr2": "3 Ga at 3.24 Å and 3 Pt at 3.24 Å", "Pt": "3 Ga at 2.53 Å and 6 Sr at 3.24 Å", "Ga": "3 Pt at 2.53 Å and 6 Sr at 3.24 Å"}, "lowest_mixture_of_other_formulas": [{"formula": "Sr3Pt2Ga2", "space_group": "Pbcm", "share_of_atoms": 0.654, "formation_energy_eV_per_atom": -0.81, "structure_is_by_analogy": true}, {"formula": "Sr7Pt3", "space_group": "Pnma", "share_of_atoms": 0.211, "formation_energy_eV_per_atom": -0.628, "structure_is_from": "the Materials Project"}, {"formula": "Sr8Ga7", "space_group": "P2_13", "share_of_atoms": 0.136, "formation_energy_eV_per_atom": -0.483, "structure_is_from": "the Materials Project"}], "energy_above_that_mixture_meV_per_atom": 22}, "structure": {"cell": {"a": 4.386, "c": 23.987}, "sites": [["Sr", "3a", 0, 0, 0], ["Sr", "3a", 0, 0, 0.1687], ["Pt", "3a", 0, 0, 0.4176], ["Ga", "3a", 0, 0, 0.751]], "relaxed_in": "r²SCAN+rVV10", "before_relaxation": {"source": "a calculated one from the Alexandria database", "space_group": "R3m", "cell": {"a": 4.45, "c": 23.749}, "sites": [["Sr", "3a", 0, 0, 0], ["Sr", "3a", 0, 0, 0.1698], ["Pt", "3a", 0, 0, 0.4182], ["Ga", "3a", 0, 0, 0.7516]]}}, "notes_on_the_results": {"notes": ["The strongest bonds, judged by their lengths, form layers, and the shortest contact between those is Sr–Sr at 4.69 Å.", "The formation energy is relative to fcc Sr (ferromagnetic in r²SCAN+rVV10, unlike the real metal; the moments lower that metal by about 8 meV per Sr atom), fcc Pt and α-Ga.", "The relaxed crystal is itself among the listed phases, one from Alexandria.", "No moments survive from a start with parallel spins. The first, coarse run had moments, which died in the relaxation."]}, "run_times": {"relaxation_and_ground_state": ["The learned potential PET-MAD, first guess at the structure, which DFT may not use (4 atoms): 15 s on 4 vCPUs (AMD EPYC).", "Our DFT code, r²SCAN+rVV10 single point, 3 runs (4 atoms): from 7 s (256 k-points, light settings) to 20 s (81 k-points, spin-polarised) on 4 vCPUs (AMD EPYC), summing to 37 s.", "Our DFT code, r²SCAN+rVV10 relaxation, 2 runs (4 atoms, 5 steps): 16 s (338 k-points, spin-polarised) and 23 s (1,728 k-points) on 16 vCPUs (AMD EPYC).", "Our DFT code, r²SCAN+rVV10 single point with band energies (4 atoms, 392 k-points, bands at 180 k-points): 22 s on 4 vCPUs (AMD EPYC).", "Our DFT code, r²SCAN+rVV10 single point with density of states (4 atoms, 1,323 k-points): 10 s on 16 vCPUs (AMD EPYC).", "Our DFT code, r²SCAN+rVV10+SOC single point with density of states (4 atoms, 1,323 k-points): 23 s on 16 vCPUs (AMD EPYC).", "Together these used 24 vCPU-minutes."]}}